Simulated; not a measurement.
{"formula": "CuTi2(PO4)3", "space_group": "R-3c", "property": "effective masses", "method": {"name": "r²SCAN without spin–orbit coupling or phonons, as the bare bands' conductivity masses, averaged over each edge's carriers at 300 K", "program": "The DFT code and BoltzTraP2 26.3.1"}, "notes": ["A carrier's mass is the harmonic mean over directions.", "The distance to the next band is the least at one k-point, among the states within 0.1 eV of the edge.", "A density-of-states mass gives the effective density of states at 300 K, and can lie under the conductivity mass where a band isn't parabolic.", "The remaining notes are on the crystal's structure and ground state.", "r²SCAN binds monovalent Cu in oxides too weakly against divalent Cu and the metal, by about 0.1 eV for each Cu atom in our test against measurement. So it makes Cu₂O unstable against CuO and Cu, though the real one is stable.", "r²SCAN puts Cu's and Ag's filled d levels too high, so such a compound's gap is typically 0.8 to 1.5 eV too narrow, and can close."], "caution": "Some of these results are doubtful; see the notes after them.", "structure": {"cell": {"a": 8.572, "c": 20.879}, "sites": [["Cu", "6b", 0, 0, 0], ["Ti", "12c", 0, 0, 0.1407], ["P", "18e", 0.2891, 0, 0.25], ["O", "36f", 0.0026, 0.1885, 0.19], ["O", "36f", 0.024, 0.1892, 0.9194]], "relaxed_in": "r²SCAN", "starting_structure": "a calculated one from the Materials Project"}, "values": {"electron_mass_mₑ": 5.4, "electron_masses_by_direction_mₑ": {"in the ab plane": 12, "along c": 2.6}, "electron_density_of_states_mass_mₑ": 8.8, "effective_density_of_conduction_states_at_300_K_per_cm3": 6.5e+20, "conduction_bottom_at": "Γ", "distance_to_the_next_conduction_band_eV": 0.0, "hole_mass_mₑ": 23, "hole_masses_by_direction_mₑ": {"in the ab plane": 38, "along c": 13}, "hole_density_of_states_mass_mₑ": 20, "effective_density_of_valence_states_at_300_K_per_cm3": 2.3e+21, "valence_top_at": "Γ", "distance_to_the_next_valence_band_eV": 0.0}, "ground_state": {"method": "r²SCAN", "program": "dft", "energy_above_hull_meV_per_atom": 13, "magnetic_order": "none"}, "notes_on_the_results": {"notes": ["Two bands meet at the valence top.", "The gap of these bands, 0.67 eV, is well under HSE06's with spin–orbit coupling, 2.11, so their edges may be other states than the real ones, or have other shapes."], "on_the_method": {"known_error": "We have no test on bands as narrow as its electrons' and holes', whose masses depend strongly on the functional, and whose real carriers often hop as small polarons."}}, "run_times": {"this_property": ["r²SCAN single point with band energies, 5 runs (36 atoms, 4×4×4 k-mesh): from 17 s (bands at 19 k-points) to 60 s (bands at 320 k-points) on 16 vCPUs (AMD EPYC), summing to 3.3 min.", "r²SCAN single point with band energies (36 atoms, 4×4×4 k-mesh, bands at 1 k-point): 25 s on 4 vCPUs (AMD EPYC).", "BoltzTraP2, band interpolation and Boltzmann transport (36 atoms, 17 bands, 185 irreducible k-points): 5 s on 4 vCPUs (Intel Xeon).", "Together these used 55 vCPU-minutes."]}}